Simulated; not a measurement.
{"formula": "Ca4SiP4", "space_group": "P4_2/nmc", "property": "phonon spectrum", "method": {"name": "harmonic phonons by finite displacements in r²SCAN", "program": "The DFT code for the forces and phonopy 4.13 for the interpolation, with our own scripts for the force constants and sums", "known_error": "In our tests of r²SCAN on insulators without moments, the highest optical frequency at Γ, without any longitudinal shift, was typically 1.3% from the measured one (91 crystals) and the entropy at 298 K 1.2% (62), with nine in ten within about 6 and 4%, but one soft polar mode was 30% too low."}, "notes": ["The force constants are from frozen waves at 6 distinct wavevectors, on a superlattice that is at least 12 Å across.", "The LO–TO splitting is from Born charges and ε∞ found by perturbation theory with r²SCAN.", "The optical frequencies at Γ are without the shift of the longitudinal modes.", "The sums over the modes are given whether or not the crystal survives to each temperature, and leave out anharmonicity and thermal expansion.", "An instability between the calculated wavevectors could be missed, as could a weak one to a uniform strain.", "The Debye temperature is that of a Debye spectrum with the same mean frequency, and can lie far from the usual one, which rests on the sound waves.", "The dispersion's lines are in the reciprocal axes of the conventional cell, and run from Γ up to the wave that doubles the primitive cell. A point with * is interpolated, which is least sure for the lowest branches, and can make a real mode imaginary. At ζ = 0 the longitudinal modes have their shift for that direction."], "caution": "The crystal's structure or ground state is in some doubt; see the notes after the results.", "structure": {"origin_choice": 2, "cell": {"a": 8.256, "c": 6.116}, "sites": [["Ca", "8g", 0.25, 0.0196, 0.5696], ["Si", "2a", 0.75, 0.25, 0.75], ["P", "8g", 0.25, 0.5224, 0.0435]], "relaxed_in": "r²SCAN", "starting_structure": "a calculated one from the Alexandria database"}, "values": {"has_imaginary_modes": false, "highest_frequency_cm-1": 474, "optical_frequencies_at_gamma_cm-1": [97, 117, 117, 119, 124, 124, 133, 140, 144, 144, 148, 149, 149, 153, 154, 168, 177, 180, 180, 183, 189, 189, 201, 201, 202, 214, 215, 215, 216, 216, 222, 226, 230, 230, 236, 249, 250, 250, 250, 256, 264, 264, 283, 363, 371, 428, 428, 431, 431, 440, 455], "highest_longitudinal_frequency_at_gamma_cm-1": 474, "frequencies_at_zone_boundary_cm-1": {"X": [73, 73, 84, 84, 116, 116, 124, 124, 130, 130, 135, 135, 136, 136, 145, 145, 160, 160, 171, 171, 175, 175, 192, 192, 194, 194, 201, 201, 210, 210, 220, 220, 224, 224, 228, 228, 235, 235, 251, 251, 258, 258, 270, 270, 274, 274, 367, 367, 428, 428, 434, 434, 458, 458], "M": [76, 76, 82, 82, 108, 108, 115, 115, 140, 140, 147, 147, 149, 149, 154, 154, 165, 165, 167, 167, 175, 175, 189, 189, 192, 192, 198, 198, 204, 204, 218, 218, 230, 230, 232, 232, 239, 239, 252, 252, 258, 258, 260, 260, 268, 268, 367, 367, 424, 424, 430, 430, 459, 459], "Z": [82, 82, 98, 98, 110, 110, 117, 117, 118, 118, 122, 122, 148, 148, 153, 153, 162, 162, 167, 167, 169, 169, 187, 187, 189, 189, 199, 199, 212, 212, 218, 218, 226, 226, 231, 231, 241, 241, 264, 264, 268, 268, 277, 277, 283, 283, 371, 371, 423, 423, 437, 437, 456, 456], "R": [99, 99, 100, 100, 109, 109, 110, 110, 126, 126, 140, 140, 142, 142, 152, 152, 161, 161, 165, 165, 178, 178, 185, 185, 189, 189, 204, 204, 213, 213, 224, 224, 225, 225, 233, 233, 234, 234, 246, 246, 270, 270, 275, 275, 281, 281, 369, 369, 428, 428, 443, 443, 448, 448], "A": [108, 108, 108, 108, 108, 108, 120, 120, 128, 128, 128, 128, 140, 140, 142, 142, 167, 167, 167, 167, 184, 184, 194, 194, 198, 198, 198, 198, 205, 205, 208, 208, 237, 237, 238, 238, 238, 238, 244, 244, 269, 269, 269, 269, 275, 275, 370, 370, 436, 436, 441, 441, 441, 441]}, "dispersion_cm-1": {"(ζ, 0, 0)": {"ζ = 0": [0, 0, 0, 97, 117, 117, 119, 124, 124, 133, 140, 144, 148, 149, 149, 150, 153, 155, 168, 177, 180, 180, 183, 189, 189, 201, 202, 202, 214, 215, 215, 216, 216, 222, 226, 230, 236, 248, 249, 250, 250, 256, 264, 264, 283, 283, 363, 371, 428, 431, 431, 440, 455, 461], "ζ = 1/4*": [38, 44, 67, 103, 104, 116, 120, 126, 127, 129, 134, 140, 142, 142, 148, 153, 161, 163, 167, 170, 178, 183, 184, 187, 189, 197, 198, 208, 208, 216, 218, 218, 222, 223, 226, 229, 233, 245, 249, 249, 253, 260, 262, 268, 279, 281, 364, 370, 428, 430, 433, 437, 455, 461], "ζ = 1/2": [73, 73, 84, 84, 116, 116, 124, 124, 130, 130, 135, 135, 136, 136, 145, 145, 160, 160, 171, 171, 175, 175, 192, 192, 194, 194, 201, 201, 210, 210, 220, 220, 224, 224, 228, 228, 235, 235, 251, 251, 258, 258, 270, 270, 274, 274, 367, 367, 428, 428, 434, 434, 458, 458]}, "(ζ, ζ, 0)": {"ζ = 0": [0, 0, 0, 97, 117, 117, 119, 124, 124, 133, 140, 144, 148, 149, 149, 150, 153, 155, 168, 177, 180, 180, 183, 189, 189, 201, 202, 202, 214, 215, 215, 216, 216, 222, 226, 230, 236, 248, 249, 250, 250, 256, 264, 264, 283, 283, 363, 371, 428, 431, 431, 440, 455, 461], "ζ = 1/4*": [51, 52, 95, 97, 108, 112, 115, 121, 128, 133, 134, 135, 138, 145, 154, 154, 162, 164, 166, 171, 175, 182, 186, 189, 194, 194, 198, 199, 211, 214, 214, 220, 224, 228, 229, 230, 237, 239, 249, 250, 256, 260, 263, 267, 274, 276, 365, 369, 426, 428, 433, 436, 455, 461], "ζ = 1/2": [76, 76, 82, 82, 108, 108, 115, 115, 140, 140, 147, 147, 149, 149, 154, 154, 165, 165, 167, 167, 175, 175, 189, 189, 192, 192, 198, 198, 204, 204, 218, 218, 230, 230, 232, 232, 239, 239, 252, 252, 258, 258, 260, 260, 268, 268, 367, 367, 424, 424, 430, 430, 459, 459]}, "(0, 0, ζ)": {"ζ = 0": [0, 0, 0, 97, 117, 117, 119, 124, 124, 133, 140, 144, 144, 148, 149, 149, 153, 155, 168, 180, 180, 181, 183, 189, 189, 201, 201, 202, 214, 215, 215, 216, 222, 226, 230, 230, 236, 249, 250, 250, 250, 256, 264, 264, 280, 299, 363, 371, 428, 428, 431, 431, 440, 474], "ζ = 1/4*": [50, 50, 80, 104, 111, 111, 115, 121, 121, 124, 124, 129, 143, 151, 153, 154, 156, 156, 170, 174, 179, 179, 184, 184, 188, 200, 200, 203, 206, 217, 217, 219, 227, 231, 231, 232, 232, 240, 247, 262, 262, 268, 268, 271, 278, 293, 367, 371, 424, 424, 435, 435, 445, 469], "ζ = 1/2": [82, 82, 98, 98, 110, 110, 117, 117, 118, 118, 122, 122, 148, 148, 153, 153, 162, 162, 167, 167, 169, 169, 187, 187, 189, 189, 199, 199, 212, 212, 218, 218, 226, 226, 231, 231, 241, 241, 264, 264, 268, 268, 277, 277, 283, 283, 371, 371, 423, 423, 437, 437, 456, 456]}}, "density_of_states": {"bin_width_cm-1": 25, "percent_of_modes": [0, 0, 1, 4, 10, 12, 11, 11, 11, 12, 10, 3, 0, 0, 4, 0, 0, 8, 2]}, "mean_frequency_cm-1": 219, "mean_frequency_by_element_cm-1": {"Ca": 170, "Si": 347, "P": 236}, "debye_temperature_of_the_mean_frequency_K": 420, "widest_gap_cm-1": 64, "branch_groups": [{"branches": 46, "range_cm-1": [0, 299], "kinetic_energy_percent": {"Ca": 52, "P": 44}}, {"branches": 2, "range_cm-1": [363, 371], "kinetic_energy_percent": {"P": 96}}, {"branches": 6, "range_cm-1": [423, 474], "kinetic_energy_percent": {"Si": 63, "P": 33}}], "zero_point_energy_meV_per_atom": 40.7, "vibrational_free_energy_meV_per_atom": {"50 K": 41, "100 K": 38, "200 K": 24, "298 K": 1, "600 K": -114, "1000 K": -324}, "vibrational_entropy_J_per_K_mol_atoms": {"50 K": 1.6, "100 K": 7.3, "200 K": 18.9, "298 K": 27.4, "600 K": 43.9, "1000 K": 56.4}, "isochoric_heat_capacity_J_per_K_mol_atoms": {"50 K": 4.4, "100 K": 12.7, "200 K": 20.0, "298 K": 22.4, "600 K": 24.3, "1000 K": 24.7}, "isochoric_specific_heat_at_298_K_J_per_g_K": 0.647, "mean_on_site_force_constant_N_per_m": {"Ca": 76, "Si": 226, "P": 117}, "rms_displacement_along_one_axis_at_298_K_Å": {"Ca": 0.098, "Si": 0.08, "P": 0.09}, "rms_displacement_along_one_axis_at_0_K_Å": {"Ca": 0.053, "Si": 0.048, "P": 0.053}, "rms_displacement_by_axis_at_298_K_Å": {"Ca": {"c": 0.103, "perpendicular to c": 0.095}, "Si": {"c": 0.078, "perpendicular to c": 0.081}, "P": {"c": 0.096, "perpendicular to c": 0.087}}}, "ground_state": {"method": "r²SCAN", "program": "dft", "energy_above_hull_meV_per_atom": 29, "magnetic_order": "none"}, "notes_on_the_results": {"notes": ["The zone's boundary is listed only where a wave doubles the cell. The softest mode there has 52% of its kinetic energy on Ca and 39% on P, and moves the atoms mostly along c.", "The remaining notes are on the crystal's structure and ground state.", "The crystal lies 29 meV per atom above another structure of this formula, one from the Materials Project in space group P-43n.", "At its size, the gap in r²SCAN is typically 20 to 40% too narrow, by our tests, and can be under half the real one."]}, "run_times": {"this_property": ["r²SCAN single point (18 atoms, 128 k-points): 56 s on 4 vCPUs (Intel Xeon).", "r²SCAN single point, 39 runs: from 19 s (18 atoms, 128 k-points) to 71 s (36 atoms, 64 k-points) on 16 vCPUs, summing to 26 min.", "r²SCAN DFPT permittivity and Born charges with their ground state (18 atoms, 54 k-points, 128-point k-mesh for the density and further k-points of its own for the field's response): 70 s on 16 vCPUs (AMD EPYC).", "phonopy, phonon spectrum and thermal properties from given force constants (18 atoms): 2 s on 4 vCPUs (AMD EPYC).", "phonopy, phonon density of states from given force constants (18 atoms): 2 s on 4 vCPUs (AMD EPYC).", "phonopy, phonon dispersion from given force constants (18 atoms): 2 s on 4 vCPUs (AMD EPYC).", "Together these used 7.2 vCPU-hours."]}}